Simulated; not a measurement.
{"formula": "RhPt2Ag", "space_group": "P4/mmm", "property": "Bader charges", "method": {"name": "r²SCAN, with Bader's analysis of the density", "program": "our DFT code", "known_error": "In our tests on over 100 crystals, our DFT code's and VASP's mean charges of an element differed by 0.01 e in the median, and by about 0.3 e at most, in perchlorates, where our DFT code's match a calculation with all the electrons."}, "notes": ["A Bader charge is not an oxidation state: in a salt it's usually smaller, and in an alloy it also counts how the atoms share the space.", "Our own script averages the atoms' charges, and gives any maximum of the density on a bond between two like atoms of a non-metal or metalloid to those atoms.", "Electrons between the atoms, as in an electride, count as an atom's unless the density has a maximum there.", "The values leave out spin–orbit coupling.", "The remaining notes are on the crystal's structure and ground state.", "The magnetic orders were compared without spin–orbit coupling, which is strong on Rh, and can change which is lowest.", "r²SCAN can give a metal moments that are too large, or that the real one lacks, and can choose the wrong order."], "caution": "The crystal's structure or ground state is in some doubt; see the notes after the results.", "structure": {"cell": {"a": 2.766, "c": 8.071}, "sites": [["Rh", "1a", 0, 0, 0], ["Pt", "2h", 0.5, 0.5, 0.2358], ["Ag", "1b", 0, 0, 0.5]], "relaxed_in": "r²SCAN", "starting_structure": "a calculated one from the Alexandria database"}, "values": {"mean_charges_e": {"Rh": 0.27, "Pt": -0.25, "Ag": 0.22}, "mean_basin_volumes_Å3": {"Rh": 13.4, "Pt": 16.8, "Ag": 14.7}}, "ground_state": {"method": "r²SCAN", "program": "our DFT code", "energy_above_hull_meV_per_atom": 45, "magnetic_order": "ferromagnetic"}, "notes_on_the_results": {"notes": ["The remaining notes are on the crystal's structure and ground state.", "Spin–orbit coupling takes the ground state's density of states at the Fermi level from 0.78 to 0.96 per eV per atom. So large a change may come from a sharp peak, and is then unreliable."]}, "run_times": {"this_property": ["Our DFT code, r²SCAN single point with Bader charges (4 atoms, 4,624 k-points, spin-polarised): 34 s on 16 vCPUs (Intel Xeon)."]}}